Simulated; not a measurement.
{"formula": "CsZnUS3", "space_group": "Cmcm", "property": "orbital make-up of the electronic states", "method": {"name": "r²SCAN+rVV10, with Löwdin's projections of the states", "program": "our DFT code", "known_error": "In our tests on 61 crystals, our DFT code and VASP agreed within 0.05 eV on a centre and 1 point on a share nine times in ten, but another choice of orbitals often changes a share by 10 to 60% of itself, and typically moves a centre by 0.1 eV, or by 0.3 for an early metal's d and 0.7 for a metal's p."}, "notes": ["Our DFT code projects the states on free atoms' orbitals, made orthogonal by Löwdin's method, and our own script averages over energy, so counts and shares are approximate.", "A shell's centre is the mean energy of the middle 80% of its filled states, over all its element's atoms, and its marks are the means around their 10% and 90% points. Its count includes its share of the bonds, so a formally empty shell has one too.", "In our tests against measurement (in arXiv:1505.05245 and arXiv:2007.11150), r²SCAN put the d states of Zn and Cd 1.6 to 3.2 eV too high.", "Energies are from the valence-band top, and states are counted down to −12 eV, or −17 for Cs 5p, Zn 3d, U 6d and S 3p. A shell may have gaps between its marks, so its centre is a mean and needn't be a level. Weight in a distant band can pull a mark far out, and the centre too.", "In reality the 5f states of U are much changed by spin–orbit coupling and by correlation, which are left out, so their figures are only a rough guide.", "The shares of the highest filled and the lowest empty state are means over any states that are degenerate with them. Those within 0.3 eV can differ, since a flatter band nearby can outweigh that state.", "The rest of the states lies in shells that aren't named, such as most elements' outer s, or in no orbital, as between the atoms. Most metals' empty p shells aren't projected on, so their neighbours' counts and shares take in part of that weight.", "The empty d shell of Cs isn't projected on, so the other atoms' shares take in part of that weight.", "The d shell of U is wide enough to take in part of the neighbours' states, so its weight in the filled states can be too high.", "These states are calculated without spin–orbit coupling, which would split Cs 5p.", "The remaining notes are on the crystal's structure and ground state.", "A partly filled 5f shell has several states in r²SCAN, and a calculation can end in one that is up to 0.1 eV per atom above the lowest, with another gap and another ranking of the magnetic orders.", "The ground state's moments on uranium are the spins alone, without the orbital moments that spin–orbit coupling brings. The real moments on uranium, and their order, may be quite different, or they may vanish.", "r²SCAN puts the filled 5f levels of uranium too high and the empty ones too low, so the real gap may be much wider than r²SCAN's.", "r²SCAN+rVV10 can choose the wrong magnetic order, or give one to a crystal that really has none."], "caution": "The crystal's structure or ground state is in some doubt; see the notes after the results.", "structure": {"cell": {"a": 4.08, "b": 15.193, "c": 10.864}, "sites": [["Cs", "4c", 0, 0.262, 0.25], ["Zn", "4c", 0, 0.5416, 0.25], ["U", "4a", 0, 0, 0], ["S", "4c", 0, 0.9509, 0.25], ["S", "8f", 0, 0.3813, 0.5676]], "relaxed_in": "r²SCAN+rVV10", "starting_structure": "a calculated one from the Open Quantum Materials Database"}, "values": {"filled_shells": {"Cs 5p": {"electrons_per_atom": 6.0, "centre_eV": -10.19, "lower_mark_eV": -10.5, "upper_mark_eV": -9.8}, "Zn 3d": {"electrons_per_atom": 10.0, "centre_eV": -8.81, "lower_mark_eV": -8.9, "upper_mark_eV": -8.5}, "U 6d": {"electrons_per_atom": 2.1, "centre_eV": null, "lower_mark_eV": null, "upper_mark_eV": -3.4}, "U 5f": {"electrons_per_atom": 3.2, "centre_eV": -0.6, "lower_mark_eV": -3.0, "upper_mark_eV": -0.3}, "S 3p": {"electrons_per_atom": 4.8, "centre_eV": -4.34, "lower_mark_eV": -6.4, "upper_mark_eV": -3.3}}, "shares_within_0.3_eV_of_the_valence_band_top_percent": {"U 5f": 87, "S 3p": 6, "U 6d": 5, "the rest": 2}, "shares_within_0.3_eV_of_the_conduction_band_bottom_percent": {"U 6d": 33, "U 5f": 22, "S 3p": 12, "the rest": 33}, "shares_of_the_highest_filled_state_percent": {"U 5f": 92, "S 3p": 7}, "shares_of_the_lowest_empty_state_percent": {"U 6d": 63, "S 3p": 11, "the rest": 26}, "other_spins_edge_below_the_valence_band_top_eV": 2.99, "other_spins_edge_above_the_conduction_band_bottom_eV": 0.18, "top_and_bottom_have_opposite_spins": false}, "ground_state": {"method": "r²SCAN+rVV10", "program": "our DFT code", "energy_above_hull_meV_per_atom": 24, "magnetic_order": "ferromagnetic", "kind_of_order_is_decided_in_this_method": false}, "notes_on_the_results": {"notes": ["Part of U 6d lies far down, among the s bands, which pull its lower mark down to −14.4 eV, and can pull its centre too, which comes out at −6.31 eV, so neither is given as a value.", "The highest energy at which Cs 5p holds most of the states is −9.83 eV, and the next band begins 0.80 eV above that.", "The remaining notes are on the crystal's structure and ground state.", "The magnetic order is undecided, since the lowest states are too close to rank with confidence."]}, "run_times": {"this_property": ["Our DFT code, r²SCAN+rVV10 single point with density of states (12 atoms, 324 k-points, 980-point k-mesh for the density of states, spin-polarised): 3.1 min on 16 vCPUs (Intel Xeon)."]}}